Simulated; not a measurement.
{"fragment": "HF", "formula": "HF", "face": "NiSi₂(111)", "about": "Part of a network of reactions for the thermal atomic layer deposition of NiSi2 on itself. The slab was cut from the crystal at rev-vdW-DF2's lattice (a = 5.437 Å), and is 10.9 Å thick, with its lowest 50% of atoms held and Si outermost. In rev-vdW-DF2 it had the lowest surface energy of 18 endings of 9 low-index faces that aren't polar, each in its smallest cell, at chemical potentials midway between those of the film's equilibria with its two neighbouring solids. In rev-vdW-DF2's tests of this slab with Cl, CO and an adatom, a finer k-mesh than the energies' moved an energy of adsorption by up to 0.02 eV (2.5%), a wider cell (where the site was the same) by 0.009 eV (1.1%), and more held layers by 0.01 eV (1.2%), where the percentages are of those energies' mean size.", "method": "Plane-wave PAW DFT. rev-vdW-DF2 made the structures and vibrations, from starts that learned potentials proposed, and r²SCAN+rVV10, optB88-vdW and RPBE are single points on those structures. optB88-vdW is close kin to rev-vdW-DF2, so their agreement shows little, and RPBE has no dispersion, so it binds large fragments too weakly. A star marks what is adsorbed. Each fragment is alone in its cell on a clean face, where a film that grows is crowded and rough. Energies are electronic, with no zero-point energy unless they say so. The slab is Ni36Si72, with its lowest 54 atoms held, in a cell of 1.15 nm² by 27.5 Å, with a dipole correction. Its k-mesh is 2×2 shifted for structures and 3×3 shifted for energies, which are extrapolated from a Gaussian smearing of 0.2 eV. Each energy had a search for lower electronic states. rev-vdW-DF2's also tested for a magnet, and the other methods have spin only where it found one. Free molecules and solids were relaxed in rev-vdW-DF2 too, in cells and meshes of their own, and each method has one cutoff for them and the slab. Atoms count as bonded within 1.22 times the sum of their covalent radii plus 0.1 Å, and hollows of different stacking aren't told apart. Wavenumbers are with the slab held still, so by the reduced mass the stretch of a bond to one of its atoms is too low, by up to about half where that atom is much the lighter.", "search": "The learned potential PET-MAD relaxed 32 starts, which were made by docking it at random sites. It then tried 16 changes to the lowest. Another learned potential relaxed 48 more starts. DFT relaxed 5 of the proposed structures.", "known_errors": ["Against 9 binding energies of H, O and small molecules on Ru, Rh and Ir, derived from measurements, the mean absolute error was 0.33 eV (29% of the mean size) in rev-vdW-DF2, 0.49 (43%) in r²SCAN+rVV10, 0.33 (29%) in optB88-vdW and 0.29 (25%) in RPBE. In rev-vdW-DF2, all of them were too strong. RPBE's error is mostly that of NH₃ and two alkanes, which it binds too weakly or not at all. In rev-vdW-DF2, 7 differences between them of over 0.2 eV (0.61 on average) were 25% off, and 100% had the right sign. So rev-vdW-DF2 missed our pass mark (0.2 eV and 25%, with differences under 50% off and 85% right in sign). Trends between faces are barely tested. No measured case had a halogen, a precursor or a large ligand, or was on Mo or a compound.", "A random 75 early fragments were searched again, about three times as hard and from another seed. In rev-vdW-DF2 that found a state over 0.1 eV lower (3% of a mean formation energy) in 6 of them, by at most 0.8 eV. The larger ones among them had had about 50 to 65 starts on PET-MAD, where later ones have 112."], "adsorption_energy_eV": {"reaction": "HF(g) → HF*", "rev-vdW-DF2": -0.19, "r²SCAN+rVV10": -0.2, "optB88-vdW": -0.21, "RPBE": -0.06, "range": "0.15 eV, 91% of their mean size (0.02 eV without RPBE)", "signs": "agree"}, "desorption": {"about": "Whole, by detailed balance with an ideal gas, assuming that every collision sticks with no barrier, on 15 sites a nm². It may react sooner. The adsorbate's atoms vibrate harmonically on a rigid slab, with imaginary modes and those under 50 cm⁻¹ raised to that, which understates the entropy of what is loosely bound.", "°C": [200, 300, 400], "rev-vdW-DF2_zero_point_change_on_adsorbing_eV": 0.03, "free_energy_of_adsorption_at_10_Pa_eV": {"rev-vdW-DF2": [0.72, 0.9, 1.08], "r²SCAN+rVV10": [0.71, 0.89, 1.07], "optB88-vdW": [0.71, 0.89, 1.07], "RPBE": [0.85, 1.04, 1.22]}, "log10_rate_constant_per_s": {"rev-vdW-DF2": [12.0, 12.2, 12.3], "r²SCAN+rVV10": [11.8, 12.1, 12.2], "optB88-vdW": [11.8, 12.0, 12.2], "RPBE": [13.3, 13.3, 13.3], "range": [1.5, 1.3, 1.1], "range_without_RPBE": [0.2, 0.2, 0.1]}}, "in_rev-vdW-DF2": {"bonded": "no bond to the slab", "bonds_to_the_slab_Å": "none, and the nearest contact is 2.58 Å", "own_bonds_Å": {"F1–H2": 0.95}, "bader_charge_e": -0.08, "bader_charges_e": {"F1": -0.72, "H2": 0.64}, "work_function_eV": {"clean": 4.74, "with_it": 5.28}, "largest_move_of_a_slab_atom_Å": 0.02, "wavenumbers_cm-1": "30 31 87 283 285 3606", "structure_Å": "F1 0.00 0.00 2.82; H2 0.00 0.00 1.87"}, "run_times": ["a search for a fragment's poses with the learned potential PET-MAD (110 atoms): 602 s on 16 vCPUs (Intel Xeon).", "relaxations with a learned potential, and not DFT (110 atoms): 11 s on one shared H100.", "rev-vdW-DF2 relaxation of a slab, 6 runs (108 to 110 atoms): 33 to 462 s each on 16 vCPUs (AMD EPYC, Intel Xeon).", "rev-vdW-DF2 single point on a slab, with a search for lower electronic states, 3 runs (108 to 110 atoms): 26 to 365 s each on 16 vCPUs (AMD EPYC).", "r²SCAN+rVV10 single point on a slab, with a search for lower electronic states, 2 runs (108 to 110 atoms): 128 to 525 s each on 16 vCPUs (AMD EPYC, Intel Xeon).", "optB88-vdW single point on a slab, with a search for lower electronic states, 2 runs (108 to 110 atoms): 46 to 47 s each on 16 vCPUs (AMD EPYC).", "RPBE single point on a slab, with a search for lower electronic states, 2 runs (108 to 110 atoms): 41 to 45 s each on 16 vCPUs (AMD EPYC).", "rev-vdW-DF2 force constants of an adsorbate by finite differences in the DFT code (110 atoms): 288 s on 16 vCPUs (Intel Xeon)."]}